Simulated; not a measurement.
{"formula": "PdAg5Au6", "space_group": "C2/m", "property": "orbital make-up of the electronic states", "method": {"name": "r²SCAN, with Löwdin's projections of the states", "program": "our DFT code", "known_error": "In our tests on 61 crystals, our DFT code and VASP agreed within 0.05 eV on a centre and 1 point on a share nine times in ten, but another choice of orbitals often changes a share by 10 to 60% of itself, and typically moves a centre by 0.1 eV, or by 0.3 for an early metal's d and 0.7 for a metal's p."}, "notes": ["Our DFT code projects the states on free atoms' orbitals, made orthogonal by Löwdin's method, and our own script averages over energy, so counts and shares are approximate.", "A shell's centre is the mean energy of the middle 80% of its filled states, over all its element's atoms, and its marks are the means around their 10% and 90% points. Its count includes its share of the bonds, so a formally empty shell has one too.", "Energies are from the Fermi level, and states are counted down to −12 eV. A shell may have gaps between its marks, so its centre is a mean and needn't be a level. Weight in a distant band can pull a mark far out, and the centre too.", "Densities of states are of both spins, and are converged to about 5%, except beside narrow peaks and in dips. Those at the Fermi level are averaged over about 0.1 eV, so beside a steep edge they take in its tail.", "These states are calculated without spin–orbit coupling, which would split Au 5d."], "caution": "Some of these results are doubtful; see the notes after them.", "structure": {"cell": {"a": 9.612, "b": 8.709, "c": 5.004, "beta": 100.58}, "sites": [["Pd", "2a", 0, 0, 0], ["Ag", "2d", 0, 0.5, 0.5], ["Ag", "4g", 0, 0.3314, 0], ["Ag", "4h", 0, 0.1655, 0.5], ["Au", "4i", 0.249, 0, 0.7548], ["Au", "8j", 0.2481, 0.1657, 0.2506]], "relaxed_in": "r²SCAN", "starting_structure": "a calculated one from the Alexandria database"}, "values": {"filled_shells": {"Pd 4d": {"electrons_per_atom": 9.5, "centre_eV": -2.13, "lower_mark_eV": -4.8, "upper_mark_eV": -1.2}, "Ag 4d": {"electrons_per_atom": 9.9, "centre_eV": -4.63, "lower_mark_eV": -6.2, "upper_mark_eV": -3.0}, "Au 5d": {"electrons_per_atom": 9.8, "centre_eV": -4.32, "lower_mark_eV": -6.2, "upper_mark_eV": -2.4}}, "states_at_the_fermi_level_per_eV_per_atom": 0.26, "mean_states_per_eV_per_atom_in_ranges_from_the_fermi_level": {"−1.5 to 0 eV": 0.38, "−0.3 to 0 eV": 0.28, "0 to 0.3 eV": 0.25, "0 to 1.5 eV": 0.26}, "shares_at_the_fermi_level_percent": {"Au 5d": 17, "Pd 4d": 8, "Ag 4d": 6, "the rest": 69}, "states_at_the_fermi_level_per_eV_per_atom_of_its_element": {"Pd 4d": 0.25, "Ag 4d": 0.038, "Au 5d": 0.087}}, "ground_state": {"method": "r²SCAN", "program": "our DFT code", "energy_above_hull_meV_per_atom": 18, "magnetic_order": "none"}, "notes_on_the_results": {"notes": ["Within 1.5 eV of the Fermi level the density of states, per eV and atom and averaged over about 0.1 eV, is highest (1.16) at the lower end of that range. Within 1.5 eV of the Fermi level it is lowest (0.24) at +1.00 eV.", "The rest of the states lies in shells that aren't named, such as most elements' outer s, or in no orbital, as between the atoms. At the Fermi level it is so large that the named shells are a poor description. Most metals' empty p shells aren't projected on, so their neighbours' counts and shares take in part of that weight."]}, "run_times": {"this_property": ["Our DFT code, r²SCAN single point with density of states (12 atoms, 252 k-points, 1,400-point k-mesh for the density of states): 32 s on 16 vCPUs (AMD EPYC)."]}}